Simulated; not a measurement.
{"formula": "Nb2Mn3Ru", "space_group": "P6_3/mmc", "property": "Bader charges", "method": {"name": "r²SCAN, with Bader's analysis of the density", "program": "our DFT code", "known_error": "In our tests on over 100 crystals, our DFT code's and VASP's mean charges of an element differed by 0.01 e in the median, and by about 0.3 e at most, in perchlorates, where our DFT code's match a calculation with all the electrons."}, "notes": ["A Bader charge is not an oxidation state: in a salt it's usually smaller, and in an alloy it also counts how the atoms share the space.", "Our own script averages the atoms' charges, and gives any maximum of the density on a bond between two like atoms of a non-metal or metalloid to those atoms.", "Electrons between the atoms, as in an electride, count as an atom's unless the density has a maximum there.", "The remaining notes are on the crystal's structure and ground state.", "A non-collinear magnetic order, of which none was calculated, may be lower.", "r²SCAN can give a metal moments that are too large, or that the real one lacks, and can choose the wrong order.", "r²SCAN's large moments on Mn made several metals' volumes over 5% too large in our tests."], "caution": "The crystal's structure or ground state is in some doubt; see the notes after the results.", "values": {"mean_charges_e": {"Nb": 0.81, "Mn": -0.08, "Ru": -1.38}, "mean_basin_volumes_Å3": {"Nb": 15.6, "Mn": 12.9, "Ru": 18.9}}, "structure": {"cell": {"a": 4.992, "c": 8.219}, "sites": [["Nb", "4f", "1/3", "2/3", 0.0651], ["Mn", "6h", 0.8291, 0.6582, 0.25], ["Ru", "2a", 0, 0, 0]], "relaxed_in": "r²SCAN", "starting_structure": "a calculated one, made by putting other elements into a structure from the Materials Project or the Crystallography Open Database and relaxing it with the learned potential PET-OMat"}, "ground_state": {"method": "r²SCAN", "program": "our DFT code", "energy_above_hull_meV_per_atom": 0, "magnetic_order": "antiferromagnetic"}, "notes_on_the_results": {"notes": ["The remaining notes are on the crystal's structure and ground state.", "In its magnetic order, a distortion strains the crystal by up to 1.1% and shifts atoms by up to 0.09 Å, which is averaged out in the structure that is given."]}, "run_times": {"this_property": ["Our DFT code, r²SCAN single point with Bader charges (24 atoms, 250 k-points, spin-polarised): 96 s on 16 vCPUs (AMD EPYC)."]}}